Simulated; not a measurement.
{"formula": "La6Fe13Sn", "space_group": "I4/mcm", "property": "orbital make-up of the electronic states", "method": {"name": "r²SCAN, with Löwdin's projections of the states", "program": "our DFT code", "known_error": "In our tests on 61 crystals, our DFT code and VASP agreed within 0.05 eV on a centre and 1 point on a share nine times in ten, but another choice of orbitals often changes a share by 10 to 60% of itself, and typically moves a centre by 0.1 eV, or by 0.3 for an early metal's d and 0.7 for a metal's p."}, "notes": ["Our DFT code projects the states on free atoms' orbitals, made orthogonal by Löwdin's method, and our own script averages over energy, so counts and shares are approximate.", "A shell's centre is the mean energy of the middle 80% of its filled states, over all its element's atoms, and its marks are the means around their 10% and 90% points. Its count includes its share of the bonds, so a formally empty shell has one too.", "Energies are from the Fermi level, and states are counted down to −12 eV, or −17 for La 5d, Sn 5s and Sn 5p. A shell may have gaps between its marks, so its centre is a mean and needn't be a level. Weight in a distant band can pull a mark far out, and the centre too.", "Densities of states are of both spins, and are converged to about 5%, except beside narrow peaks and in dips. Those at the Fermi level are averaged over about 0.1 eV, so beside a steep edge they take in its tail.", "The rest of the states lies in shells that aren't named, such as most elements' outer s, or in no orbital, as between the atoms. Most metals' empty p shells aren't projected on, so their neighbours' counts and shares take in part of that weight.", "The d shell of La is wide enough to take in part of the neighbours' states, so its weight in the filled states and at the Fermi level can be too high.", "The f shell of La is empty in the free atom, so its count is mixed in from other states, and its weight in the filled states and at the Fermi level depends much on the projection.", "These states are calculated without spin–orbit coupling, which would split Sn 5p.", "The remaining notes are on the crystal's structure and ground state.", "r²SCAN puts the magnetic metals Cr, Fe and Co too low in energy beside many of their compounds, so one that has been made can seem unstable, most of all where that element is among its competing phases.", "r²SCAN can give a metal moments that are too large, or that the real one lacks, and can choose the wrong order."], "caution": "The crystal's structure or ground state is in some doubt; see the notes after the results.", "structure": {"cell": {"a": 8.138, "c": 24.48}, "sites": [["La", "8f", 0, 0, 0.106], ["La", "16l", 0.1618, 0.6618, 0.1847], ["Fe", "4d", 0, 0.5, 0], ["Fe", "16k", 0.0665, 0.2088, 0], ["Fe", "16l", 0.1105, 0.6105, 0.4113], ["Fe", "16l", 0.1792, 0.6792, 0.0555], ["Sn", "4a", 0, 0, 0.25]], "relaxed_in": "r²SCAN", "starting_structure": "a calculated one from the Materials Project"}, "values": {"filled_shells": {"La 5d": {"electrons_per_atom": 2.4, "centre_eV": -1.53, "lower_mark_eV": -4.1, "upper_mark_eV": -0.3}, "La 4f": {"electrons_per_atom": 0.1, "centre_eV": -1.15, "lower_mark_eV": -3.1, "upper_mark_eV": -0.2}, "Fe 3d": {"electrons_per_atom": 6.7, "centre_eV": -2.56, "lower_mark_eV": -4.4, "upper_mark_eV": -0.9}, "Sn 5s": {"electrons_per_atom": 1.4, "centre_eV": -7.15, "lower_mark_eV": -7.3, "upper_mark_eV": -6.1}, "Sn 5p": {"electrons_per_atom": 3.0, "centre_eV": -1.76, "lower_mark_eV": -2.6, "upper_mark_eV": -0.7}}, "states_at_the_fermi_level_per_eV_per_atom": 0.78, "mean_states_per_eV_per_atom_in_ranges_from_the_fermi_level": {"−1.5 to 0 eV": 1.2, "−0.3 to 0 eV": 0.69, "0 to 0.3 eV": 0.9, "0 to 1.5 eV": 1.05}, "shares_at_the_fermi_level_percent": {"Fe 3d": 45, "La 5d": 32, "La 4f": 3, "Sn 5p": 2, "the rest": 18}, "states_at_the_fermi_level_per_eV_per_atom_of_its_element": {"La 5d": 0.83, "La 4f": 0.09, "Fe 3d": 0.53, "Sn 5s": 0.036, "Sn 5p": 0.29}}, "ground_state": {"method": "r²SCAN", "program": "our DFT code", "energy_above_hull_meV_per_atom": 29, "magnetic_order": "antiferromagnetic", "kind_of_order_is_decided_in_this_method": false}, "notes_on_the_results": {"notes": ["Within 1.5 eV of the Fermi level the density of states, per eV and atom and averaged over about 0.1 eV, is highest (1.82) at −1.45 eV. Within 1.5 eV of the Fermi level it is lowest (0.61) at +0.45 eV.", "The remaining notes are on the crystal's structure and ground state.", "The magnetic order is undecided, since the lowest states are too close to rank with confidence."]}, "run_times": {"this_property": ["Our DFT code, r²SCAN single point with density of states (80 atoms, 75 k-points, 192-point k-mesh for the density of states, spin-polarised): 42 min on 16 vCPUs (AMD EPYC)."]}}